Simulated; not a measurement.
{"formula": "Sc6Ga2O", "space_group": "Fm-3m", "property": "relaxed structure and formation energy", "method": {"name": "r²SCAN", "program": "dft", "known_error": "On alloys and other crystals with few anions or none in our tests, it missed measured formation enthalpies by 0.05 eV per atom and volumes by 1.5% on average. Its competing phases and elements may have used one too. Put on one zero, their energies agreed within 0.13 meV per atom in nine of ten, but about one magnetic run in fifty ended in another state."}, "notes": ["A learned potential took the relaxation's first steps, and DFT finished it. No distortion of lower symmetry was looked for, except any that an order of spins or orbitals brings, so the crystal may be unstable against one.", "The hull is built from a list of measured and predicted phases of these elements, in the same method. Most of those were relaxed by a learned potential and then loosely by DFT, which in a few left the potential's cell as it was.", "In our tests the cohesive energies of 22 transition metals missed by 0.4 eV per atom on average, and a compound carries its elements' errors in proportion.", "The states at the Fermi level are averaged over about 0.1 eV.", "The formation energy is relative to hcp Sc (ferromagnetic in r²SCAN, unlike the real metal; the moments lower it by about 40 meV per atom), α-Ga and O₂ molecules.", "Our list of phases has no other structure of this formula, so none was compared.", "r²SCAN can give a metal moments that are too large, or that the real one lacks, and can choose the wrong order."], "values": {"formation_energy_eV_per_atom": -1.045, "energy_above_hull_meV_per_atom": 47, "cohesive_energy_eV_per_atom": 4.68, "band_gap_eV": 0.0, "states_at_fermi_level_per_eV_per_atom": 0.73, "unenhanced_sommerfeld_coefficient_mJ_per_K2_per_mol_of_atoms": 1.72, "density_g_per_cm3": 4.21, "volume_Å3_per_atom": 18.63, "magnetic_order": "ferromagnetic", "kind_of_order_is_decided_in_this_method": true, "net_moment_μB_per_formula_unit": 3.67, "dimensions_of_bonding": 3, "is_polar": false, "nearest_neighbours_Å": {"Sc–O": 2.2, "Sc–Ga": 3.09}, "neighbours": {"Sc": "1 O at 2.20 Å, 8 Sc (4 at 3.07 and 4 at 3.12 Å) and 4 Ga at 3.09 Å", "Ga": "12 Sc at 3.09 Å [cuboctahedron]", "O": "6 Sc at 2.20 Å [OSc₆ octahedron]"}, "lowest_mixture_of_other_formulas": [{"formula": "Sc3GaO", "space_group": "Pm-3m", "share_of_atoms": 0.556, "formation_energy_eV_per_atom": -1.639, "structure_is_from": "OQMD"}, {"formula": "Sc2Ga", "space_group": "P6_3/mmc", "share_of_atoms": 0.333, "formation_energy_eV_per_atom": -0.543, "structure_is_by_analogy": true}, {"formula": "Sc", "share_of_atoms": 0.111}], "energy_above_that_mixture_meV_per_atom": 47}, "structure": {"cell": {"a": 8.753}, "sites": [["Sc", "24e", 0.2517, 0, 0], ["Ga", "8c", 0.25, 0.25, 0.25], ["O", "4a", 0, 0, 0]], "relaxed_in": "r²SCAN", "before_relaxation": {"source": "a calculated one from the Alexandria database", "space_group": "Fm-3m", "cell": {"a": 8.783}, "sites": [["Sc", "24e", 0.249, 0, 0], ["Ga", "8c", 0.25, 0.25, 0.25], ["O", "4a", 0, 0, 0]]}}, "notes_on_the_results": {"notes": ["The relaxed crystal is itself among the listed phases, one from Alexandria."]}, "run_times": {"relaxation_and_ground_state": ["The learned potential PET-MAD, first guess at the structure, which DFT may not use (9 atoms): 11 s on 4 vCPUs (Intel Xeon).", "r²SCAN single point, 11 runs: from 7 s (9 atoms, 6×6×6 k-mesh, light settings) to 47 s (18 atoms, 108 k-points, spin-polarised, light settings) on 4 vCPUs (AMD EPYC), summing to 3.7 min.", "r²SCAN single point, 4 runs (18 atoms, spin-polarised): from 7 s (108 k-points, light settings) to 18 s (256 k-points) on 16 vCPUs (AMD EPYC), summing to 42 s.", "r²SCAN relaxation, 3 runs (spin-polarised): from 9 s (9 atoms, 6×6×6 k-mesh, 4 steps) to 32 s (18 atoms, 256 k-points, 5 steps) on 16 vCPUs (AMD EPYC), summing to 63 s.", "r²SCAN relaxation (9 atoms, 6×6×6 k-mesh, 5 steps): 7 s on 4 vCPUs (AMD EPYC).", "r²SCAN single point with band energies (9 atoms, 8×8×8 k-mesh, bands at 68 k-points, spin-polarised): 9 s on 16 vCPUs (AMD EPYC).", "Together these used 46 vCPU-minutes."]}}